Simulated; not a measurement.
{"formula": "FeTa2S4", "space_group": "P-3m1", "property": "relaxed structure and formation energy", "method": {"name": "r²SCAN+rVV10", "program": "dft", "known_error": "On layered crystals in our tests, it missed measured formation enthalpies by 0.08 eV per atom and volumes by 1.9% on average. Its competing phases and elements may have used any of our builds. Put on one zero, their energies agreed within 0.13 meV per atom in nine of ten, but about one magnetic run in fifty ended in another state."}, "notes": ["A learned potential took the relaxation's first steps, and DFT finished it. No distortion of lower symmetry was looked for, except any that an order of spins or orbitals brings, so the crystal may be unstable against one.", "The values with spin–orbit coupling rest on a further run, with no atom moved and the spins started along c. All the others leave it out.", "The hull is built from a list of measured and predicted phases of these elements, in the same method. Most of those were relaxed by a learned potential and then loosely by DFT, which in a few left the potential's cell as it was.", "In our tests the cohesive energies of 22 transition metals missed by 0.4 eV per atom on average, and a compound carries its elements' errors in proportion.", "The states at the Fermi level are averaged over about 0.1 eV.", "A label such as S1 counts that element's sites, in the structure's order.", "The formation energy is relative to ferromagnetic bcc Fe, bcc Ta and orthorhombic S₈.", "Our list of phases has no other structure of this formula, so none was compared.", "Without a U, r²SCAN+rVV10 can turn an insulating sulfide or selenide with moments into a metal, as r²SCAN did GaV₄S₈ in our tests, though most such metals had no gap in HSE06 either.", "r²SCAN+rVV10 can give a metal moments that are too large, or that the real one lacks, and can choose the wrong order.", "r²SCAN puts the magnetic metals Cr, Fe and Co too low in energy beside many of their compounds, so this crystal's energy above the hull may be too high."], "values": {"formation_energy_eV_per_atom": -1.035, "energy_above_hull_meV_per_atom": 87, "cohesive_energy_eV_per_atom": 5.88, "band_gap_eV": 0.0, "states_at_fermi_level_per_eV_per_atom": 0.3, "unenhanced_sommerfeld_coefficient_mJ_per_K2_per_mol_of_atoms": 0.71, "density_g_per_cm3": 7.73, "volume_Å3_per_atom": 16.75, "magnetic_order": "antiferromagnetic", "kind_of_order_is_decided_in_this_method": true, "net_moment_μB_per_formula_unit": 0.0, "formation_energy_with_spin_orbit_eV_per_atom": -1.031, "band_gap_with_spin_orbit_eV": 0.0, "states_at_fermi_level_with_spin_orbit_per_eV_per_atom": 0.3, "dimensions_of_bonding": 2, "is_polar": false, "nearest_neighbours_Å": {"Fe–S": 2.45, "Ta–S": 2.46}, "neighbours": {"Fe": "6 S at 2.45 Å and 2 Ta at 3.14 Å [FeS₆ octahedron, angles 85 to 95°]", "Ta": "6 S (3 at 2.46 and 3 at 2.50 Å), 1 Fe at 3.14 Å and 6 Ta at 3.32 Å [TaS₆ trigonal prism]", "S1": "3 Fe at 2.45 Å and 3 Ta at 2.50 Å", "S2": "3 Ta at 2.46 Å"}, "shortest_distances_of_other_pairs_Å": {"Fe–Fe": 3.32}, "lowest_mixture_of_other_formulas": [{"formula": "FeTa3S6", "space_group": "P6_322", "share_of_atoms": 0.952, "formation_energy_eV_per_atom": -1.179, "structure_is_from": "the Materials Project"}, {"formula": "Fe", "share_of_atoms": 0.048}], "energy_above_that_mixture_meV_per_atom": 87}, "structure": {"cell": {"a": 3.317, "c": 12.305}, "sites": [["Fe", "1a", 0, 0, 0], ["Ta", "2c", 0, 0, 0.2551], ["S", "2d", "1/3", "2/3", 0.1241], ["S", "2d", "1/3", "2/3", 0.38]], "relaxed_in": "r²SCAN+rVV10", "before_relaxation": {"source": "a calculated one from the Alexandria database", "space_group": "P-3m1", "cell": {"a": 3.33, "c": 12.453}, "sites": [["Fe", "1a", 0, 0, 0], ["Ta", "2c", 0, 0, 0.2291], ["S", "2d", "1/3", "2/3", 0.0982], ["S", "2d", "1/3", "2/3", 0.3548]]}}, "notes_on_the_results": {"notes": ["Through its 6 S, Fe shares faces with 2 Ta, edges with 6 Fe, and corners with 12 Ta. Through its 6 S, Ta shares a face with 1 Fe, edges with 6 Ta, and corners with 6 Fe.", "The strongest bonds, judged by their lengths, form layers, and the shortest contact between those is S–S at 3.52 Å.", "Its electrons could fill whole bands, but these overlap the next by at least 0.92 eV."]}, "run_times": {"relaxation_and_ground_state": ["The learned potential PET-OMat, first guess at the structure, which DFT may not use (7 atoms): 9 s on 4 vCPUs (AMD EPYC).", "r²SCAN+rVV10 single point, 5 runs (7 atoms): from 4 s (576 k-points, light settings) to 18 s (576 k-points, spin-polarised, light settings) on 4 vCPUs, summing to 45 s.", "r²SCAN+rVV10 single point, 13 runs (spin-polarised, light settings): from 5 s (7 atoms, 576 k-points) to 59 s (28 atoms, 144 k-points) on 16 vCPUs, summing to 3.8 min.", "r²SCAN+rVV10 relaxation (7 atoms, 225 k-points, 8 steps): 10 s on 4 vCPUs (AMD EPYC).", "r²SCAN+rVV10 relaxation, 7 runs: from 7 s (7 atoms, 450 k-points, 3 steps) to 29 s (14 atoms, 180 k-points, spin-polarised, 6 steps) on 16 vCPUs (AMD EPYC), summing to 2.0 min.", "r²SCAN+rVV10 single point with band energies (14 atoms, 450 k-points, bands at 131 k-points, spin-polarised): 22 s on 16 vCPUs (AMD EPYC).", "r²SCAN+rVV10 single point with density of states (14 atoms, 144 k-points, 1,152-point k-mesh for the density of states, spin-polarised): 18 s on 16 vCPUs (AMD EPYC).", "r²SCAN+rVV10+SOC single point with density of states (14 atoms, 144 k-points, 1,152-point k-mesh for the density of states): 40 s on 16 vCPUs (AMD EPYC).", "Together these used 2.0 vCPU-hours."]}}